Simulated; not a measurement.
{"formula": "Y8Ga3Se4S", "space_group": "R-3m", "property": "optical response and colour of a metal", "method": {"name": "r²SCAN", "program": "dft", "known_error": "In our tests on 21 metals, its reflectance near 633 nm missed the measured one by 4 percentage points in the median, but by 19 to 28 in copper, TiN and AuAl₂, and in an earlier test by 38 in VN."}, "notes": ["The spectrum is that of independent particles, without local fields or spin–orbit coupling. The free electrons' damping isn't calculated, but taken as 0.1 eV. The transitions between bands are smeared by 0.1 eV, and their lifetimes, which would smooth peaks and dips, are left out.", "A reflectance is a flat surface's at normal incidence, and the colour is that of its mirror reflection in daylight. They and ε are means over polarisations. The film is free-standing and has that mean ε, and the sunlight is AM1.5G. The sphere is far smaller than the wavelength, and a value for a range is a mean over photon energy.", "The lowest plasmon is taken as the first energy at which ε₁ rises through zero with an ε₂ under 2, or under 5 if that zero is sharp. The strongest peak of energy loss can lie far higher. Over 8 eV ε₁ often grazes zero, so the plasmon can be many eV wide, and another zero could have counted. Its energy hasn't been tested against measurement."], "values": {"unscreened_plasma_energy_of_free_electrons_eV": 2.17, "least_unscreened_plasma_energy_over_polarisations_eV": 2.02, "polarisation_of_plasmon_and_onset": "none, as they are those of the mean ε", "lowest_plasmon_eV": 15.73, "interband_onset_eV": null, "reflectance_percent": {"450 nm": 32, "550 nm": 35, "633 nm": 38, "650 nm": 39}, "permittivity_at_633_nm": {"ε1": 1.4, "ε2": 9.1}, "interband_ε2": {"0.5 eV": 45, "0.75 eV": 32, "1 eV": 20, "1.25 eV": 16, "1.5 eV": 12, "2 eV": 8.8, "3 eV": 7.1, "5 eV": 6.1}, "colour_CIELAB": {"L*": 66, "a*": 2, "b*": 4, "C*": 5}, "sunlight_absorbed_by_an_opaque_piece_percent": 56, "daylight_through_a_10_nm_film_percent": 46, "width_of_hyperbolic_range_eV": 0.0, "absorption_of_a_small_sphere_in_water_um2_per_um3": {"400 to 700 nm": 21, "700 to 1350 nm": 9.7}, "mean_interband_ε2_from_800_to_2500_nm": 24}, "structure": {"cell": {"a": 8.077, "c": 20.762}, "sites": [["Y", "6c", 0, 0, 0.2497], ["Y", "18h", 0.1665, 0.8335, 0.5799], ["Ga", "9d", 0.5, 0, 0.5], ["Se", "3a", 0, 0, 0], ["Se", "9e", 0.5, 0, 0], ["S", "3b", 0, 0, 0.5]], "relaxed_in": "r²SCAN", "starting_structure": "a calculated one from the Alexandria database"}, "ground_state": {"method": "r²SCAN", "program": "dft", "energy_above_hull_meV_per_atom": 46, "magnetic_order": "none"}, "notes_on_the_results": {"notes": ["The free electrons' plasma energy is 2.17 eV (2.2 across c and 2.0 along c). The mean ε₁ first rises through zero at 0.31 eV, but with an ε₂ of 61 that is too damped to count as a plasmon. The lowest zero that is sharp, or has little loss, is the plasmon at 15.73 eV.", "The mean ε₂ of the transitions between bands is already over 1 at 0.3 eV, the lowest energy that is looked at, so no onset is given. A clear window, in which it stays under 1 just above the plasmon, is looked for only where the plasmon lies under 5 eV.", "At 633 nm, depending on the polarisation, it reflects 37% across c and 40% along c, a contrast of 3 points.", "The absorption of a small sphere of it in water has no strong, clear peak between 0.5 and 5 eV, but rises to 47 μm² per μm³ by 5 eV. The sphere's plasmon needs ε₁ near −3.5 and a small ε₂.", "From 0.47 eV to 1.78 eV, ε₁ is negative for one polarisation and positive for another, and that is the widest of several such stretches. But to count as hyperbolic it has to be larger in size than ε₂ in both, and no such range is 0.05 eV wide. Within that stretch it comes nearest at 0.76 eV, where ε is −13 + 36i across c and 8.4 + 24i along c."]}, "run_times": {"this_property": ["r²SCAN single point with independent-particle optics (16 atoms, 196 k-points, 249 bands, k·p interpolation between the k-points): 3.4 min on 4 vCPUs (AMD EPYC)."]}}